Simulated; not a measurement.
{"formula": "FeAgGa", "space_group": "P4/nmm", "property": "Bader charges", "method": {"name": "r²SCAN, with Bader's analysis of the density", "program": "our DFT code", "known_error": "In our tests on over 100 crystals, our DFT code's and VASP's mean charges of an element differed by 0.01 e in the median, and by about 0.3 e at most, in perchlorates, where our DFT code's match a calculation with all the electrons."}, "notes": ["A Bader charge is not an oxidation state: in a salt it's usually smaller, and in an alloy it also counts how the atoms share the space.", "Our own script averages the atoms' charges, and gives any maximum of the density on a bond between two like atoms of a non-metal or metalloid to those atoms.", "Electrons between the atoms, as in an electride, count as an atom's unless the density has a maximum there.", "The remaining notes are on the crystal's structure and ground state.", "r²SCAN puts the magnetic metals Cr, Fe and Co too low in energy beside many of their compounds, so one that has been made can seem unstable, most of all where that element is among its competing phases.", "r²SCAN can give a metal moments that are too large, or that the real one lacks, and can choose the wrong order."], "structure": {"origin_choice": 2, "cell": {"a": 2.999, "c": 9.67}, "sites": [["Fe", "2c", 0.25, 0.25, 0.0659], ["Ag", "2c", 0.25, 0.25, 0.3956], ["Ga", "2c", 0.25, 0.25, 0.7918]], "relaxed_in": "r²SCAN", "starting_structure": "a calculated one from the Alexandria database"}, "values": {"mean_charges_e": {"Fe": 0.05, "Ag": -0.12, "Ga": 0.07}, "mean_basin_volumes_Å3": {"Fe": 11.8, "Ag": 17.6, "Ga": 14.1}}, "ground_state": {"method": "r²SCAN", "program": "our DFT code", "energy_above_hull_meV_per_atom": 38, "magnetic_order": "ferromagnetic"}, "run_times": {"this_property": ["Our DFT code, r²SCAN single point with Bader charges (6 atoms, 1,152 k-points, spin-polarised): 35 s on 4 vCPUs (AMD EPYC)."]}}